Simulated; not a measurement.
{"formula": "MnRhCuSn", "space_group": "F-43m", "property": "orbital make-up of the electronic states", "method": {"name": "r²SCAN, with Löwdin's projections of the states", "program": "our DFT code", "known_error": "In our tests on 61 crystals, our DFT code and VASP agreed within 0.05 eV on a centre and 1 point on a share nine times in ten, but another choice of orbitals often changes a share by 10 to 60% of itself, and typically moves a centre by 0.1 eV, or by 0.3 for an early metal's d and 0.7 for a metal's p."}, "notes": ["Our DFT code projects the states on free atoms' orbitals, made orthogonal by Löwdin's method, and our own script averages over energy, so counts and shares are approximate.", "A shell's centre is the mean energy of the middle 80% of its filled states, over all its element's atoms, and its marks are the means around their 10% and 90% points. Its count includes its share of the bonds, so a formally empty shell has one too.", "Energies are from the Fermi level, and states are counted down to −12 eV, or −17 for Sn 5s and Sn 5p. A shell may have gaps between its marks, so its centre is a mean and needn't be a level. Weight in a distant band can pull a mark far out, and the centre too.", "Densities of states are of both spins, and are converged to about 5%, except beside narrow peaks and in dips. Those at the Fermi level are averaged over about 0.1 eV, so beside a steep edge they take in its tail.", "The rest of the states lies in shells that aren't named, such as most elements' outer s, or in no orbital, as between the atoms. Most metals' empty p shells aren't projected on, so their neighbours' counts and shares take in part of that weight.", "These states are calculated without spin–orbit coupling, which would split Sn 5p.", "The remaining notes are on the crystal's structure and ground state.", "r²SCAN can give a metal moments that are too large, or that the real one lacks, and can choose the wrong order."], "structure": {"cell": {"a": 6.23}, "sites": [["Mn", "4a", 0, 0, 0], ["Rh", "4c", 0.25, 0.25, 0.25], ["Cu", "4d", 0.75, 0.75, 0.75], ["Sn", "4b", 0.5, 0.5, 0.5]], "relaxed_in": "r²SCAN", "starting_structure": "a calculated one from the Open Quantum Materials Database"}, "values": {"filled_shells": {"Mn 3d": {"electrons_per_atom": 5.5, "centre_eV": -3.15, "lower_mark_eV": -4.8, "upper_mark_eV": -1.3}, "Rh 4d": {"electrons_per_atom": 8.6, "centre_eV": -2.66, "lower_mark_eV": -4.9, "upper_mark_eV": -1.0}, "Cu 3d": {"electrons_per_atom": 9.8, "centre_eV": -3.5, "lower_mark_eV": -4.5, "upper_mark_eV": -2.4}, "Sn 5s": {"electrons_per_atom": 1.4, "centre_eV": -8.7, "lower_mark_eV": -10.1, "upper_mark_eV": -3.6}, "Sn 5p": {"electrons_per_atom": 3.2, "centre_eV": -4.11, "lower_mark_eV": -6.4, "upper_mark_eV": -0.7}}, "states_at_the_fermi_level_per_eV_per_atom": 0.43, "mean_states_per_eV_per_atom_in_ranges_from_the_fermi_level": {"−1.5 to 0 eV": 0.55, "−0.3 to 0 eV": 0.47, "0 to 0.3 eV": 0.43, "0 to 1.5 eV": 0.36}, "shares_at_the_fermi_level_percent": {"Rh 4d": 30, "Sn 5p": 25, "Mn 3d": 22, "Cu 3d": 7, "Sn 5s": 3, "the rest": 14}, "states_at_the_fermi_level_per_eV_per_atom_of_its_element": {"Mn 3d": 0.39, "Rh 4d": 0.51, "Cu 3d": 0.12, "Sn 5s": 0.053, "Sn 5p": 0.43}}, "ground_state": {"method": "r²SCAN", "program": "our DFT code", "energy_above_hull_meV_per_atom": 63, "magnetic_order": "ferromagnetic"}, "notes_on_the_results": {"notes": ["Within 1.5 eV of the Fermi level the density of states, per eV and atom and averaged over about 0.1 eV, is highest (0.86) at the lower end of that range. Within 1.5 eV of the Fermi level it is lowest (0.25) at +0.70 eV."]}, "run_times": {"this_property": ["Our DFT code, r²SCAN single point with density of states (4 atoms, 10×10×10 k-mesh, 18×18×18 k-mesh for the density of states, spin-polarised): 96 s on 4 vCPUs (Intel Xeon)."]}}